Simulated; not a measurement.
{"formula": "MgIn2O4", "space_group": "Fd-3m", "property": "surface energy and band edges", "of": {"face": "(3 1 1)", "termination": "half a plane of In, with 3 O at 0.64 Å beneath it as cut"}, "method": {"name": "r²SCAN on a slab, with HSE06 for the band edges that are marked so", "program": "dft", "known_error": "In our tests on ten faces, ionisation energies were on average 0.4 eV off in HSE06 and 0.8 in r²SCAN, and up to 1.1 and 1.7 too low (MgO), and seven faces' affinities 0.3 and 0.4 eV off on average, and up to 0.9 and 1.2; the surface energy is untested."}, "notes": ["The band edges are the crystal's own, and leave out the face's states in the gap.", "The cut leaves half of one plane on each side, and a face that ends in a whole plane can have very different values.", "The cut breaks 13.6 In–O (2.18 Å) and 3.0 Mg–O (2.03 Å) bonds per nm², for the two new faces together.", "The slab is bare and stoichiometric. A learned potential (PET-OMat) chose its cut and starting positions, from which r²SCAN relaxed it, with its middle held. A reconstruction may have been missed.", "The remaining notes are on the crystal's structure and ground state.", "The gap in r²SCAN is typically 20 to 30% too narrow, by our tests."], "caution": "Some of these results are doubtful; see the notes after them.", "values": {"surface_energy_J_per_m2": 1.64, "ionisation_energy_eV": 6.65, "electron_affinity_eV": 4.05, "ionisation_energy_hse06_eV": 7.19, "electron_affinity_hse06_eV": 3.65, "gap_at_face_eV": 0.16, "filled_surface_states_above_valence_top_eV": 1.0, "empty_surface_states_below_conduction_bottom_eV": 1.43, "tensile_surface_stress_averaged_over_directions_N_per_m": 0.4, "outer_atoms_move_out_from_slab_middle_A": {"In": -0.19}}, "structure": {"origin_choice": 2, "cell": {"a": 8.944}, "sites": [["Mg", "8a", 0.125, 0.125, 0.125], ["In", "16d", 0.5, 0.5, 0.5], ["O", "32e", 0.2561, 0.2561, 0.2561]], "relaxed_in": "r²SCAN", "starting_structure": "a calculated one from the Alexandria database", "slab": {"atoms": 168, "thickness_A": 16.2, "surface_cell": {"a": 10.95, "b": 12.65, "gamma": 73.2}}}, "ground_state": {"method": "r²SCAN", "program": "dft", "energy_above_hull_meV_per_atom": 39, "magnetic_order": "none"}, "notes_on_the_results": {"notes": ["Another cut of this face, which the learned potential puts about as low or lower, wasn't calculated to the end or failed a check.", "The remaining notes are on the crystal's structure and ground state.", "Another structure of this formula, one from the Materials Project in space group Imma, lies 6 meV per atom below the crystal."]}, "run_times": {"this_property": ["The learned potential PET-OMat, first guess at the structure, which DFT may not use (14 atoms): 7 s on 4 vCPUs (Intel Xeon).", "The learned potential PET-OMat, screening and relaxations of candidate slabs, 3 runs (at most 128 atoms): from 58 s (1 face) to 5.5 min (8 faces) on 16 vCPUs (AMD EPYC), summing to 9.0 min.", "r²SCAN relaxation in a fixed cell, 7 runs (cell with vacuum): from 25 s (56 atoms, 6 k-points, 5 steps) to 8.8 min (168 atoms, 12 k-points, 5 steps) on 16 vCPUs (Intel Xeon), summing to 20 min.", "r²SCAN single point, 13 runs: from 20 s (56 atoms, 12 k-points, cell with vacuum) to 9.4 min (168 atoms, 25 k-points, cell with vacuum) on 16 vCPUs, summing to 36 min.", "r²SCAN single point, 5 runs: from 15 s (14 atoms, 96 k-points) to 2.5 min (14 atoms, 1,125 k-points) on 4 vCPUs (Intel Xeon), summing to 4.3 min.", "r²SCAN single point with band energies, 3 runs (cell with vacuum): from 91 s (84 atoms, 12 k-points, bands at 16 k-points) to 15 min (168 atoms, 25 k-points, bands at 14 k-points) on 16 vCPUs (Intel Xeon), summing to 20 min.", "r²SCAN single point with band energies (14 atoms, 4×4×4 k-mesh, bands at 1 k-point): 7 s on 4 vCPUs (Intel Xeon).", "HSE06 single point (14 atoms, 4×4×4 k-mesh): 12 s on 16 vCPUs (AMD EPYC).", "HSE06 single point, 3 runs (4 k-points, cell with vacuum): from 53 s (56 atoms) to 12 min (112 atoms) on 16 vCPUs (Intel Xeon), summing to 16 min.", "Together these used 27 vCPU-hours.", "These runs were for 5 cuts of its faces together."]}}